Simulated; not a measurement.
{"formula": "La3InCrS7", "space_group": "P1", "property": "band gap", "method": {"name": "HSE06, without phonons or spin–orbit coupling", "program": "dft", "known_error": "In our tests on 44 magnetic insulators of 3d metals, HSE06 missed the measured gap, mostly an edge of absorption, by 0.7 eV on average, and was usually too wide."}, "notes": ["The least direct gap is taken within one spin.", "HSE06 can open a false gap in a magnetic chalcogenide, pnictide or intermetallic compound of V, Cr, Fe, Co or Ni that is really a metal, or make a real gap far too wide: in one of our tests three times the measured one.", "HSE06 with spin–orbit coupling isn't set up here for magnets.", "Spin–orbit coupling, which is left out, may change this gap.", "Coordinates of k are in the reciprocal axes of the conventional cell.", "The remaining notes are on the crystal's structure and ground state.", "r²SCAN can choose the wrong magnetic order, or give one to a crystal that really has none."], "caution": "The crystal's structure or ground state is in some doubt; see the notes after the results.", "structure": {"cell": {"a": 6.327, "b": 10.187, "c": 10.208, "alpha": 119.58, "beta": 90.19, "gamma": 90.57}, "sites": [["La", "1a", 0, 0, 0], ["La", "1a", 0.0028, 0.0783, 0.4801], ["La", "1a", 0.0058, 0.6021, 0.0857], ["La", "1a", 0.4981, 0.4555, 0.7099], ["La", "1a", 0.5025, 0.8539, 0.6276], ["La", "1a", 0.5109, 0.3742, 0.2306], ["In", "1a", 0.4293, 0.8951, 0.186], ["In", "1a", 0.9302, 0.5648, 0.5232], ["Cr", "1a", 0.3081, 0.2293, 0.8611], ["Cr", "1a", 0.8068, 0.2321, 0.8585], ["S", "1a", 0.0279, 0.3207, 0.0904], ["S", "1a", 0.0678, 0.3574, 0.7673], ["S", "1a", 0.0908, 0.9976, 0.7207], ["S", "1a", 0.2594, 0.7423, 0.9376], ["S", "1a", 0.2633, 0.1437, 0.2819], ["S", "1a", 0.2631, 0.8019, 0.343], ["S", "1a", 0.3097, 0.5581, 0.5191], ["S", "1a", 0.5328, 0.4617, 0.9965], ["S", "1a", 0.5635, 0.0957, 0.945], ["S", "1a", 0.5915, 0.135, 0.6277], ["S", "1a", 0.7618, 0.3159, 0.4335], ["S", "1a", 0.7622, 0.7147, 0.7711], ["S", "1a", 0.7633, 0.6619, 0.3702], ["S", "1a", 0.809, 0.8924, 0.1868]], "relaxed_in": "r²SCAN", "starting_structure": "a guess, made by putting other elements into a known structure and scaling its cell"}, "values": {"band_gap_eV": 2.13, "gap_type": "indirect", "valence_top_at": "zone-boundary point k = (0.5, 0, 0)", "conduction_bottom_at": "zone-boundary point k = (0.5, 0, −0.5)", "least_direct_gap_eV": 2.21, "least_direct_gap_at": "zone-boundary point k = (0.5, 0, −0.5)", "band_gap_with_spin_orbit_eV": null}, "ground_state": {"method": "r²SCAN", "program": "dft", "energy_above_hull_meV_per_atom": 28, "band_gap_eV": 0.71, "magnetic_order": "ferrimagnetic"}, "notes_on_the_results": {"notes": ["Both edges belong to the spin of the negative moments.", "The remaining notes are on the crystal's structure and ground state.", "The crystal's relaxation began in space group P6_3 with 24 atoms in the primitive cell, and didn't keep that symmetry.", "Its opposed Cr moments are equal, as in an antiferromagnet, and it counts as ferrimagnetic only because no symmetry relates their sites.", "Against the structure on which the magnetic orders were first compared, the lowest one's relaxation strains the crystal by up to 1.0% and shifts atoms by up to 0.25 Å."]}, "run_times": {"this_property": ["HSE06 single point with band energies (24 atoms, 12 k-points, bands at 7 k-points, spin-polarised): 79 s on 32 vCPUs (AMD EPYC)."]}}